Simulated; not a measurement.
{"formula": "Gd3(BO3)S3", "space_group": "P-1", "property": "surface energy and band edges", "of": {"face": "(0 1 0)", "termination": "S, with S at 1.33 Å beneath it as cut"}, "method": {"name": "r²SCAN on a slab", "program": "dft"}, "notes": ["The cut isn't flat, but goes round some atoms.", "The cut breaks 22.4 Gd–S (2.79 to 3.10 Å) bonds per nm², for the two new faces together.", "The remaining notes are on the crystal's structure and ground state.", "The gap in r²SCAN is typically 20 to 30% too narrow, by our tests.", "r²SCAN can choose the wrong magnetic order, or give one to a crystal that really has none."], "caution": "Some of these results are doubtful; see the notes after them.", "values": {"surface_energy_J_per_m2": null, "ionisation_energy_eV": null, "electron_affinity_eV": null}, "structure": {"cell": {"a": 3.983, "b": 7.609, "c": 11.186, "alpha": 91.25, "beta": 91.24, "gamma": 90.49}, "sites": [["Gd", "2i", 0.2262, 0.2379, 0.006], ["Gd", "2i", 0.2294, 0.6298, 0.6771], ["Gd", "2i", 0.2639, 0.1397, 0.6477], ["B", "2i", 0.3912, 0.5602, 0.1478], ["O", "2i", 0.2654, 0.6297, 0.0442], ["O", "2i", 0.2776, 0.4014, 0.1882], ["O", "2i", 0.3216, 0.3638, 0.802], ["S", "2i", 0.2367, 0.6264, 0.4176], ["S", "2i", 0.252, 0.9413, 0.8602], ["S", "2i", 0.2533, 0.1158, 0.395]], "relaxed_in": "r²SCAN", "starting_structure": "a measured one from the Crystallography Open Database", "slab": {"atoms": 40, "thickness_A": 15.2, "surface_cell": {"a": 3.98, "b": 11.19, "gamma": 88.8}}}, "ground_state": {"method": "r²SCAN", "program": "dft", "energy_above_hull_meV_per_atom": 0, "magnetic_order": "antiferromagnetic", "kind_of_order_is_decided_in_this_method": false}, "notes_on_the_results": {"notes": ["More than 3.5 Å below the face, neighbouring atoms move 0.5 Å against each other as the slab relaxes, so it may no longer be a piece of this crystal. So its figures are unreliable, and none is given as a value.", "The slab is bare and stoichiometric. A learned potential (PET-OMat, with Tb for Gd) chose its cut and starting positions, from which r²SCAN relaxed it.", "The remaining notes are on the crystal's structure and ground state.", "The magnetic order is undecided, since the lowest states are too close to rank with confidence.", "The gap depends on the order: in r²SCAN and on the same k-points, another state, with a net moment of 7.0 μB per formula unit, has a gap that is 0.21 eV narrower."], "on_the_method": {"known_error": "None applies, since it gives no value."}}, "run_times": {"this_property": ["The learned potential PET-OMat, first guess at the structure, which DFT may not use (20 atoms): 8 s on 4 vCPUs (AMD EPYC).", "The learned potential PET-OMat, screening and relaxations of candidate slabs, 4 runs: from 2.0 min (at most 96 atoms, 1 face) to 7.9 min (at most 96 atoms, 13 faces) on 16 vCPUs (AMD EPYC), summing to 19 min.", "r²SCAN relaxation in a fixed cell, 5 runs (spin-polarised, cell with vacuum): from 51 s (20 atoms, 15 k-points, 5 steps) to 4.7 min (60 atoms, 10 k-points, 8 steps) on 16 vCPUs (Intel Xeon), summing to 13 min.", "r²SCAN single point, 9 runs (spin-polarised): from 26 s (20 atoms, 54 k-points) to 2.2 min (60 atoms, 12 k-points, cell with vacuum) on 16 vCPUs (Intel Xeon), summing to 9.4 min.", "r²SCAN single point (20 atoms, 8 k-points, spin-polarised, cell with vacuum): 79 s on 4 vCPUs (Intel Xeon).", "r²SCAN single point with band energies, 3 runs (spin-polarised): from 15 s (20 atoms, 24 k-points, bands at 1 k-point) to 5.2 min (60 atoms, 12 k-points, bands at 26 k-points, cell with vacuum) on 16 vCPUs (Intel Xeon), summing to 8.2 min.", "HSE06 single point with band energies (20 atoms, 24 k-points, bands at 2 k-points, spin-polarised): 2.6 min on 16 vCPUs (Intel Xeon).", "HSE06 single point, 2 runs (spin-polarised, cell with vacuum): 1.8 min (20 atoms, 8 k-points) and 3.5 min (40 atoms, 4 k-points) on 16 vCPUs (Intel Xeon).", "Together these used 15 vCPU-hours.", "These runs were for 3 cuts of its faces together."]}}